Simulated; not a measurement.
{"formula": "Ag2ZnIn2S5", "space_group": "Cm", "property": "point defect", "of": {"defect": "Ag on Zn's site"}, "method": {"name": "HSE06 supercell at one k-point, with the atoms held where r²SCAN left them after a search in PBEsol, and corrected for its size", "program": "VASP 6.6.1, with our DFT code for the band gap and the permittivities, and pydefect 0.10.1 for the correction", "known_error": "This sort of defect wasn't checked systematically, but donors' levels deeper than 0.1 eV were 0.3 eV from measured ones on average, and anion vacancies' 0.5 eV."}, "notes": ["Charges from +1 to −3 were calculated, in a supercell of 50 atoms whose images lie 9.9 Å apart. There, at one mean-value k-point, away from Γ, VASP relaxed 15 defect structures with PBEsol, and then, with r²SCAN, the best at each charge that the defect held. A relaxation stops, often at its first step in the second functional, once it is predicted to gain under 4 meV more in the first or 8 meV in the second, and that gain is counted. One that runs out of steps may have up to 50 meV left. The size correction (after Kumagai and Oba) uses a static permittivity of 9.2 to 10.2 by axis.", "Where Ag has a partly filled d or f shell, its levels are less sure, since its structures and spins come from semilocal functionals, and a hybrid too can misplace such a shell.", "Only the nearest neighbours are listed, so longer bonds may be left out.", "The remaining notes are on the crystal's structure and ground state.", "r²SCAN puts Cu's and Ag's filled d levels too high, so such a compound's gap is typically 0.6 to 1.1 eV too narrow, and can close."], "caution": "Some of these results are doubtful; see the notes after them.", "structure": {"cell": {"a": 20.972, "b": 3.984, "c": 5.849, "beta": 106.12}, "sites": [["Ag", "2a", 0, 0, 0], ["Ag", "2a", 0.2118, 0, 0.206], ["Zn", "2a", 0.4117, 0, 0.4127], ["In", "2a", 0.6032, 0, 0.6118], ["In", "2a", 0.8092, 0, 0.8003], ["S", "2a", 0.1066, 0, 0.8678], ["S", "2a", 0.3167, 0, 0.067], ["S", "2a", 0.5033, 0, 0.2746], ["S", "2a", 0.7061, 0, 0.4747], ["S", "2a", 0.903, 0, 0.6209]], "relaxed_in": "r²SCAN", "starting_structure": "a calculated one, made by putting other elements into a structure from the Materials Project or the Crystallography Open Database and relaxing it with the learned potential PET-OMat"}, "values": {"host_band_gap_eV": 1.24, "stable_charges": [0, -1], "transition_levels": [{"charges": "0/-1", "above_valence_band_eV": null, "below_conduction_band_eV": null}]}, "ground_state": {"method": "r²SCAN", "program": "our DFT code", "energy_above_hull_meV_per_atom": 21, "magnetic_order": "none"}, "notes_on_the_results": {"notes": ["VASP then ran HSE06 on three of the defect's structures and on the perfect cell, with the atoms held. Those are the states that were stable in r²SCAN or might become so, with any other spin that lay lowest in PBEsol but that neither of the two could hold, and the hybrid hasn't tested any other charge. The valence-band top is the perfect cell's highest level, moved by r²SCAN's step from its k-point to the true top, and the gap of 1.2 eV is HSE06's by our DFT code.", "A carrier is widely spread in the hybrid. In so small a cell its exchange with itself and the size correction then make its level too deep, so that isn't settled. In our tests such acceptors came out 0.15 to 0.35 eV deeper than measured.", "As the Fermi level rises through the gap, the defect's charge goes from 0 to −1. (0/−1) isn't settled, and came out 0.39 eV above the valence-band top and 0.85 eV below the conduction-band bottom. No positive state was found to be stable in the gap (though the crossing (+1/0) lies only 0.21 eV inside the valence band).", "Counting from the valence-band top, the study from r²SCAN's energies, in the same gap, has (0/−1) at 0.20 eV.", "At a charge of −1, it has 4 S at 2.48 to 2.61 Å, where Zn had 4 S at 2.28 to 2.41 Å. At a charge of 0, with one unpaired electron and 58% of the atoms' spin on three S and two Ag, it has 4 S at 2.46 to 2.62 Å, where Zn had 4 S at 2.28 to 2.41 Å.", "At a charge of 0 a carrier has a wide orbital, which in so small a cell gains up to 0.11 eV too much by exchange with itself, so it may be bound that much less."]}, "run_times": {"this_property": ["Our DFT code, r²SCAN single point (10 atoms, 40 k-points): 11 s on 4 vCPUs (Intel Xeon Platinum 8259CL).", "Our DFT code, HSE06 single point (10 atoms, 100 k-points): 4.2 min on 16 vCPUs (AMD EPYC).", "Our DFT code, r²SCAN single point with band energies (10 atoms, 100 k-points, bands at 4 k-points): 17 s on 4 vCPUs (AMD EPYC).", "Our DFT code, r²SCAN DFPT Γ-point phonons, permittivity and Born charges with their ground state (10 atoms, 160 k-points, further k-points of its own for the field's response): 12 min on 4 vCPUs (Intel Xeon Platinum 8124M).", "pydefect, finite-size charge corrections, 17 runs: 2 to 3 s each on 4 vCPUs, summing to 42 s.", "Its runs, timed or not, include those on the perfect crystal, and the semilocal search for the defect's structures."]}}